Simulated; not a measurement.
{"material": "amorphous SiO₂/largely crystalline HfO₂ with an oxide layer of 50% Dy and 50% Li", "family": "dipole layers between amorphous silica and largely crystalline hafnia", "design": {"dopant": "Li", "codopant": "Dy", "share": 50}, "added_cations_1e14_per_cm2": {"Dy": 3.63, "Li": 3.63}, "method": "Learned potentials made this structure. NEP89 quenched the two films, and PET-MAD relaxed them, and then, with every mass set to 25 u, melted the middle of the stack at 5000 K, held it at 3200 K for 4.5 ps, cooled it to 1400 K in 9 ps and then to 100 K, and relaxed it. r²SCAN in our DFT code at 500 eV (PAW, Γ point, dipole correction) then relaxed it for up to 12 steps, towards 0.12 eV/Å. Atoms tagged 0 stayed where the potentials put them, and those tagged 2 moved as one body. The undoped stacks' and crystalline oxides' values were calculated beforehand in our DFT code, with the same PAW files. A threshold shift is the vacuum step of a blank, which is the same stack with a layer of HfO₂, less this stack's. The learned potential is poor for open 4f shells, so it melted Y in place of Dy, and only the DFT relaxation tells the two apart. There Dy is trivalent, with its 4f electrons held in the core, so their levels are left out of the gap.", "check_against_measurements": "This method missed its check: for six elements, differences between mean shifts were 0.32 V off, where 0.25 was allowed and predicting no change gives 0.44. That supports a large change's direction, and not its size. The other quantities are unchecked. Measured with Dy alone, in other stacks: about −0.25 V from a 1 nm cap, of which an unknown share reached the interface (Van Elshocht et al., Journal of Vacuum Science and Technology B 27, 209, 2009). No measured shift was compared for Li.", "limits": "There is no silicon channel, gate metal or fixed charge, and the layer was put at the interface by hand. The potentials have no explicit long-range electrostatics. PET-MAD's energies favour large dipoles more than r²SCAN's do, so it probably exaggerates differences between layers. The slab's free faces can set its gap. The melt's height is fixed by an assumed volume for each oxide, which the added thickness mostly repeats.", "note": "This is one small glass. Its step scatters from glass to glass by 0.6 to 1.2 V, depending on the layer, so only the mean of many is a prediction. A state's shares are as our DFT code divides it among the atoms, and another division would give other shares.", "caution": "Some of these results are doubtful; see the notes after them.", "zero_of_the_shifts": "The blank only adds HfO₂ to HfO₂, which should shift nothing, yet its vacuum step lies 0.26 ± 0.05 V from that of the stack with no layer, for an unknown cause. So the zero of these shifts is unsure by about that much, and those from the blank were mostly more negative than the measured ones.", "threshold_shift_of_all_cells_V": {"mean": -0.614, "standard_error": 0.071, "cells": 128, "mean_from_the_stack_with_no_layer": -0.349}, "r2SCAN": {"vacuum_step_hafnia_less_silica_eV": -1.296, "slab_gap_eV": 3.28, "highest_filled_state_shares": {"Si": 0.02, "O": 0.95, "Hf": 0.01, "Li": 0.0, "Dy": 0.01}, "lowest_empty_state_shares": {"Si": 0.0, "O": 0.38, "Hf": 0.62, "Li": 0.0, "Dy": 0.0}, "threshold_shift_V": 0.136, "largest_force_left_eV_per_angstrom": 0.102, "dopants": {"Dy": {"effective_coordination_number": 5.31, "oxygen_bond_angstrom": 2.258, "share_of_its_oxygens_on_Si": 0.32, "share_of_its_oxygens_on_Hf": 0.68}, "Li": {"effective_coordination_number": 3.6, "oxygen_bond_angstrom": 1.994, "share_of_its_oxygens_on_Si": 0.69, "share_of_its_oxygens_on_Hf": 0.38}}, "Si_O_Si_bridges": 44, "oxygens_on_one_Si": 8, "O_O_bonds": 0}, "structure_from_the_learned_potentials": {"cell_angstrom": [10.5, 10.5, 29.0], "elements": "Si Si O O Si O Si O Si Si O O O O O O Si O O Si O O Si O O O O O Si O O O O Si O O Si Si O O Si O Si Si O O Si Si O O O O O O Si O O O O O O O Si O O Si O Si Si O O Si O O O O O O Hf O Hf O O O Hf O O O O O O O Hf O O Hf O O O Hf O Hf Hf Hf Hf O Hf O Hf Hf O Hf O O O O O Hf O O Hf Hf O O Hf Hf O O O O O O O O O Hf Hf O O O Hf O Hf Hf Li Dy O O O O Dy O Dy O Li O Li Dy O Li", "tags": "0101000011100001110111100100111111100110000111000101011000111001111011102221111221112111112212221111212212212112212121122121211112111222112111121111111111111111", "positions_angstrom": [[4.026, 0.804, 6.324], [9.023, 5.935, 13.826], [7.85, 9.579, 5.478], [7.723, 6.176, 10.372], [6.425, 9.243, 6.236], [7.815, 1.216, 8.692], [9.622, 6.257, 6.153], [5.628, 2.714, 8.971], [4.43, 8.194, 11.612], [2.424, 2.509, 11.058], [1.901, 5.571, 12.353], [0.784, 2.546, 5.633], [5.471, 4.987, 5.684], [0.204, 5.222, 5.453], [9.85, 6.064, 7.772], [5.984, 7.781, 11.461], [7.21, 2.562, 9.362], [1.989, 9.52, 9.246], [6.724, 6.075, 7.745], [7.03, 5.377, 9.152], [0.157, 4.845, 10.19], [3.539, 3.598, 10.491], [0.641, 4.736, 11.806], [9.876, 7.841, 5.806], [8.093, 5.905, 5.644], [4.351, 9.813, 11.568], [2.8, 4.302, 5.572], [1.184, 4.244, 7.646], [6.86, 6.428, 11.764], [7.518, 2.555, 10.954], [1.506, 6.666, 8.944], [2.015, 1.743, 9.704], [8.093, 5.328, 15.02], [4.606, 3.937, 9.286], [5.542, 5.132, 9.78], [3.598, 0.368, 7.857], [8.024, 10.09, 8.601], [2.01, 7.969, 9.798], [3.906, 7.657, 13.068], [4.524, 2.376, 6.168], [1.084, 0.961, 5.936], [5.212, 10.276, 5.852], [9.383, 9.387, 6.048], [8.831, 10.075, 11.458], [9.83, 4.928, 12.792], [2.951, 1.442, 12.154], [1.238, 4.073, 6.034], [2.177, 0.593, 8.646], [4.113, 4.438, 7.825], [7.357, 2.539, 13.759], [6.049, 7.687, 5.837], [3.511, 7.648, 10.384], [2.629, 0.649, 5.456], [8.188, 9.55, 10.09], [7.089, 1.869, 12.354], [6.734, 9.429, 7.838], [9.28, 9.691, 7.653], [1.032, 0.646, 7.524], [7.832, 3.973, 8.833], [1.167, 3.176, 11.799], [1.058, 8.078, 11.142], [10.432, 10.447, 5.355], [4.257, 4.004, 6.267], [5.493, 1.604, 12.245], [5.945, 5.249, 12.308], [0.412, 9.206, 12.083], [10.406, 0.088, 11.298], [0.467, 5.274, 8.666], [4.28, 0.584, 12.545], [9.322, 8.814, 12.373], [1.202, 9.24, 13.46], [6.55, 6.152, 6.151], [5.474, 9.766, 22.833], [7.94, 8.347, 21.491], [2.924, 9.89, 22.946], [2.058, 9.924, 15.92], [2.444, 4.887, 17.175], [0.054, 1.008, 20.835], [0.868, 3.48, 17.539], [10.447, 9.917, 22.99], [9.776, 1.343, 22.637], [10.045, 7.056, 14.412], [0.113, 8.044, 20.793], [4.763, 3.17, 18.579], [9.543, 4.68, 22.504], [2.403, 6.455, 19.277], [10.141, 3.33, 16.066], [0.583, 7.9, 17.331], [6.221, 8.443, 16.02], [0.239, 4.804, 20.951], [3.036, 6.547, 22.874], [7.964, 4.495, 21.32], [2.258, 0.6, 17.453], [0.54, 3.006, 22.783], [8.409, 6.372, 22.964], [6.696, 9.951, 21.264], [7.817, 0.403, 12.351], [2.27, 7.33, 15.294], [5.261, 5.131, 20.745], [2.321, 6.88, 17.306], [5.504, 1.291, 21.028], [4.243, 9.29, 19.039], [4.179, 8.229, 22.385], [1.869, 3.002, 21.258], [7.815, 9.416, 16.956], [2.692, 8.256, 20.971], [1.58, 9.953, 21.34], [9.158, 9.44, 15.535], [4.231, 1.043, 22.637], [9.264, 1.134, 18.923], [3.808, 8.251, 17.447], [9.601, 8.022, 22.542], [0.349, 6.432, 22.846], [0.401, 1.189, 17.809], [2.769, 4.794, 21.03], [7.588, 2.418, 19.456], [5.757, 1.733, 23.645], [3.779, 4.775, 19.179], [7.415, 4.596, 17.475], [8.626, 2.952, 23.346], [6.905, 6.321, 21.447], [8.514, 4.452, 19.127], [8.015, 0.862, 21.916], [2.178, 3.247, 19.263], [4.298, 4.93, 22.539], [6.502, 6.26, 16.548], [10.119, 5.503, 18.292], [7.935, 0.976, 17.322], [4.965, 5.816, 17.85], [3.455, 3.007, 22.708], [6.298, 10.104, 19.144], [5.272, 8.334, 20.651], [5.953, 2.346, 16.349], [5.528, 6.759, 22.821], [2.709, 1.138, 21.116], [1.662, 6.457, 21.276], [6.019, 1.666, 18.277], [8.096, 6.427, 19.762], [5.987, 4.286, 23.325], [4.314, 0.441, 17.85], [0.52, 8.595, 15.33], [3.919, 3.331, 14.254], [9.59, 7.433, 18.735], [6.816, 2.8, 22.406], [8.374, 8.465, 13.932], [4.055, 8.75, 15.134], [9.077, 9.52, 18.703], [8.148, 7.44, 17.348], [5.112, 5.723, 15.224], [4.285, 0.219, 14.111], [8.069, 3.185, 15.708], [2.435, 2.356, 16.529], [4.263, 3.795, 16.296], [2.318, 9.978, 19.258], [1.925, 7.247, 13.164], [9.945, 3.067, 19.004], [2.621, 1.988, 14.502], [4.08, 5.209, 13.241], [7.93, 6.799, 12.94], [5.446, 2.016, 14.452]]}, "structure_after_r2SCAN": {"cell_angstrom": [10.5, 10.5, 29.0], "elements": "Si Si O O Si O Si O Si Si O O O O O O Si O O Si O O Si O O O O O Si O O O O Si O O Si Si O O Si O Si Si O O Si Si O O O O O O Si O O O O O O O Si O O Si O Si Si O O Si O O O O O O Hf O Hf O O O Hf O O O O O O O Hf O O Hf O O O Hf O Hf Hf Hf Hf O Hf O Hf Hf O Hf O O O O O Hf O O Hf Hf O O Hf Hf O O O O O O O O O Hf Hf O O O Hf O Hf Hf Li Dy O O O O Dy O Dy O Li O Li Dy O Li", "tags": "0101000011100001110111100100111111100110000111000101011000111001111011102221111221112111112212221111212212212112212121122121211112111222112111121111111111111111", "positions_angstrom": [[4.026, 0.804, 6.324], [9.073, 5.902, 13.752], [7.85, 9.579, 5.478], [7.8, 6.148, 10.32], [6.425, 9.243, 6.236], [7.815, 1.216, 8.692], [9.622, 6.257, 6.153], [5.628, 2.714, 8.971], [4.488, 8.157, 11.492], [2.464, 2.501, 11.032], [1.943, 5.532, 12.288], [0.784, 2.546, 5.633], [5.471, 4.987, 5.684], [0.204, 5.222, 5.453], [9.85, 6.064, 7.772], [6.05, 7.761, 11.362], [7.22, 2.581, 9.311], [2.0, 9.516, 9.24], [6.724, 6.075, 7.745], [7.066, 5.363, 9.123], [0.181, 4.806, 10.174], [3.571, 3.616, 10.502], [0.679, 4.695, 11.775], [9.876, 7.841, 5.806], [8.093, 5.905, 5.644], [4.374, 9.771, 11.414], [2.8, 4.302, 5.572], [1.184, 4.244, 7.646], [6.935, 6.422, 11.703], [7.568, 2.663, 10.889], [1.508, 6.654, 8.917], [2.04, 1.783, 9.659], [8.124, 5.285, 14.92], [4.626, 3.948, 9.279], [5.583, 5.125, 9.767], [3.598, 0.368, 7.857], [8.024, 10.09, 8.601], [2.048, 7.949, 9.754], [3.966, 7.623, 12.946], [4.524, 2.376, 6.168], [1.084, 0.961, 5.936], [5.212, 10.276, 5.852], [9.383, 9.387, 6.048], [8.93, 10.111, 11.41], [9.861, 4.87, 12.742], [3.005, 1.393, 12.076], [1.238, 4.073, 6.034], [2.177, 0.593, 8.646], [4.113, 4.438, 7.825], [7.28, 2.601, 13.652], [6.049, 7.687, 5.837], [3.568, 7.598, 10.27], [2.629, 0.649, 5.456], [8.214, 9.56, 10.089], [7.129, 1.915, 12.244], [6.734, 9.429, 7.838], [9.28, 9.691, 7.653], [1.032, 0.646, 7.524], [7.844, 3.967, 8.731], [1.203, 3.133, 11.793], [1.141, 8.041, 11.132], [10.432, 10.447, 5.355], [4.257, 4.004, 6.267], [5.572, 1.518, 12.034], [6.046, 5.236, 12.262], [0.493, 9.204, 12.025], [10.512, 0.068, 11.199], [0.467, 5.274, 8.666], [4.352, 0.532, 12.404], [9.397, 8.85, 12.335], [1.279, 9.252, 13.402], [6.55, 6.152, 6.151], [5.494, 9.607, 22.638], [7.96, 8.188, 21.296], [2.945, 9.731, 22.751], [2.154, 9.826, 15.834], [2.496, 4.769, 17.0], [0.078, 0.878, 20.64], [0.881, 3.392, 17.335], [10.468, 9.758, 22.794], [9.796, 1.184, 22.442], [10.112, 7.002, 14.327], [0.128, 7.882, 20.595], [4.803, 3.038, 18.398], [9.563, 4.522, 22.309], [2.415, 6.308, 19.095], [10.203, 3.238, 15.837], [0.635, 7.777, 17.191], [6.251, 8.336, 15.859], [0.248, 4.646, 20.753], [3.056, 6.388, 22.679], [7.984, 4.336, 21.125], [2.316, 0.562, 17.311], [0.56, 2.847, 22.588], [8.429, 6.214, 22.769], [6.716, 9.792, 21.068], [7.99, 0.527, 12.294], [2.317, 7.26, 15.14], [5.284, 4.964, 20.559], [2.377, 6.76, 17.125], [5.524, 1.132, 20.833], [4.277, 9.166, 18.856], [4.199, 8.07, 22.19], [1.889, 2.843, 21.062], [7.824, 9.303, 16.837], [2.712, 8.097, 20.776], [1.601, 9.794, 21.145], [9.2, 9.346, 15.44], [4.251, 0.884, 22.442], [9.311, 1.011, 18.734], [3.876, 8.11, 17.287], [9.621, 7.863, 22.346], [0.369, 6.274, 22.65], [0.432, 1.083, 17.603], [2.79, 4.636, 20.835], [7.621, 2.284, 19.295], [5.777, 1.574, 23.45], [3.802, 4.625, 18.992], [7.43, 4.471, 17.312], [8.647, 2.794, 23.15], [6.925, 6.162, 21.252], [8.535, 4.31, 18.952], [8.035, 0.704, 21.72], [2.206, 3.064, 19.058], [4.319, 4.771, 22.344], [6.523, 6.173, 16.4], [10.14, 5.375, 18.086], [7.975, 0.866, 17.15], [5.004, 5.687, 17.7], [3.475, 2.848, 22.513], [6.362, 9.937, 18.936], [5.291, 8.195, 20.459], [5.986, 2.226, 16.18], [5.548, 6.6, 22.626], [2.729, 0.979, 20.921], [1.683, 6.298, 21.081], [6.057, 1.542, 18.091], [8.128, 6.276, 19.583], [6.007, 4.127, 23.13], [4.367, 0.319, 17.681], [0.578, 8.547, 15.24], [3.984, 3.248, 14.06], [9.626, 7.296, 18.568], [6.836, 2.641, 22.211], [8.454, 8.421, 13.871], [4.101, 8.7, 15.006], [9.13, 9.395, 18.539], [8.151, 7.328, 17.218], [5.134, 5.62, 15.083], [4.409, 0.149, 13.962], [8.105, 3.128, 15.575], [2.484, 2.275, 16.315], [4.312, 3.69, 16.113], [2.353, 9.847, 19.069], [2.004, 7.225, 13.048], [9.972, 2.944, 18.791], [2.63, 1.969, 14.307], [4.141, 5.157, 13.111], [8.013, 6.808, 12.866], [5.492, 1.922, 14.326]]}, "notes_on_the_results": {"known_limit": "Where our DFT code holds a lanthanide's 4f shell in the core, it uses pslibrary's PAW files with an added f projector. That projector was set by agreement with VASP, so a repeat in VASP isn't wholly independent. "}, "run_times": ["melt and quench of 2 cells with the learned potential PET-MAD, 64 runs (160 atoms): 2,082 to 7,195 s each on 4 vCPUs (AMD EPYC, Intel Xeon).", "r²SCAN relaxation in our DFT code, 128 runs (160 atoms): 103 to 866 s each on 16 vCPUs (AMD EPYC, Intel Xeon).", "HSE06 single point in our DFT code, 4 runs (160 atoms): 633 to 886 s each on 16 vCPUs (AMD EPYC, Intel Xeon)."]}